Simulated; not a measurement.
{"film": "amorphous Ga–Zn oxide (Ga:Zn = 1:5)", "defect": "an oxygen vacancy", "method": "Plane-wave PAW DFT in VASP 6.6.1, with the potentials In_d, Ga_d_GW, Zn, O and H, at 450 eV, in a periodic amorphous cell of about 72 metal atoms, made self-consistent at the one k-point (¼, ¼, ¼). Each run begins with a rough one in PBEsol, which in a charged cell gives a BRMIX warning, as it starts from neutral atoms. Every run is a single point at a structure that r²SCAN relaxed in our DFT code, in a cell that a learned potential had quenched. A defect's structure is a minimum from a search about one site. It needn't be the lowest there, nor its charge the stable one. The cell has one defect for about 100 O, and a uniform background cancels any charge. Its O are matched to the perfect film's by the least movement, which also names any vacant site, and a distance from the defect is from the nearest of that site and its H. r²SCAN and LAK are meta-GGAs, and HSE06 is a screened hybrid. A hyperfine coupling, as ESR or ENDOR sees it, is between the cell's one unpaired electron and a nucleus, with the atoms at rest, scalar relativity and no spin–orbit coupling. It has an isotropic (Fermi contact) part and a dipolar one, and its principal values include both. The core's polarisation is included for O, and left out for the metals. The nuclear g-factors are 5.586 for ¹H, −0.758 for ¹⁷O, 1.231 for ¹¹⁵In, 1.344 for ⁶⁹Ga and 0.350 for ⁶⁷Zn, from PySCF's table. An atom's spin is that within its own sphere, so the atoms' spins add up to less than one, and H's small sphere holds only about 37% of a neutral H atom's. The spread is the share of the atoms over which the spin lies, by the participation ratio of their spins' sizes. The pattern's standard deviation is that in field of all the ESR lines together, resolved splittings included, from the couplings of all the cell's In, Ga and H, taken as those isotopes, over all directions, at a g of 2 and in a much greater field. It isn't one line's width, and where one nucleus gives most of it, ESR may see separate lines. In, Ga and Zn count as bonded to O within 2.65, 2.35 and 2.5 Å, and to H within 2.45, 2.2 and 2.25, and H to O within 1.3.", "film's_making": "The film is modelled by 7 cubic, periodic and stoichiometric cells of 150 atoms, with no surface and no hydrogen of their own. A learned potential cooled each from a melt, at 30 K/ps from 1,900 to 700 K, at no pressure. Most compositions were cooled more slowly, but those like this one then tend to crystallise. 1 more of this film's cells was dropped for beginning to crystallise. r²SCAN relaxed the cells to zero pressure, though a cube keeps a shear stress of about 1 GPa, and aged them: it put a vacancy (neutral, and +2) or a proton at each O, or a hydride beside each metal atom, relaxed, undid that and relaxed again, and kept any form that was over 0.04 eV lower with no O–O or metal–metal bond. A wider search can still find lower ones. A sputtered or ALD film isn't made so, and its structure may differ.", "known_errors": "Such a form is almost never the stable one, and many sites have none. Of about 2,100, 99% lay over the mean of the two neighbouring charges in HSE06, and a neutral H atom by 1.7 to 3.2 eV. In eight small radicals in r²SCAN, each element's largest principal values were on average within 3% of those of PySCF with all electrons. In another, whose spin lies in a p orbital of O, r²SCAN's isotropic part there was 50% too large, and HSE06's 4%. At a Zn with spin in its d shell, the core's term that is left out can exceed the isotropic coupling. In six defects' cells in r²SCAN, four k-points moved the largest isotropic coupling by at most 3%, though in three the gap closed, so a larger cell, which wasn't tried, might not hold the electron so. LAK's and HSE06's values are at r²SCAN's structure, and would differ at their own. No second code has repeated a film.", "lab_check": "Against the largest principal values at ten nuclei, of interstitial Zn in ZnSe, H in CaF₂, muonium in MgO and the radicals ZnH, GaO and InO, HSE06's median miss was 5%, with eight within 30%, which passes our bars of 15% and three quarters. r²SCAN's was 5%, and LAK's 6%. But the only Ga and In among them, in GaO and InO, were 46 and 68% too small in HSE06, 30 and 44% in r²SCAN, and 10 and 12% in LAK. We found no measured coupling of a vacancy, or in a film.", "series": "Hyperfine couplings: oxygen vacancies in amorphous Ga–Zn oxide (Ga:Zn = 1:5)", "cell": {"name": "cell 7, site 124", "atoms_with_no_defect": "Ga12 Zn60 O78", "side_Å": 12.29, "film's_density_g/cm³": 5.27}, "charge": "+1", "metals_about_the_vacant_site_in_the_perfect_film": "Zn4", "atoms_within_4_Å_of_the_defect_or_described_below,_by_their_numbers_in_this_cell,_xyz_in_Å": "the vacant site: 0.00 0.00 0.00; Zn 43: -1.45 -0.99 -0.04; Zn 36: -0.29 0.81 1.71; Zn 31: -0.98 1.21 -1.84; O 108: 0.53 2.15 -1.26; O 116: -0.62 -2.37 -1.26; O 137: -2.56 0.22 -1.08; Zn 40: 0.58 -1.32 -2.66; Zn 59: 2.84 -1.06 -0.38; O 131: 2.18 -0.22 -2.17; O 82: -0.61 2.74 1.29; O 89: 1.20 0.57 2.94; O 110: -2.39 -1.92 1.39; O 143: -0.92 -0.11 -3.28; O 80: -2.00 0.80 2.81; O 81: 2.11 -2.71 -0.94; Ga 7: 0.59 -3.51 -0.36; Zn 65: 2.15 1.80 -2.21; Ga 11: 0.16 3.57 -0.20; O 87: 3.57 0.33 0.57; Zn 20: 3.00 0.84 2.31; Zn 45: -2.67 2.32 1.76; Zn 19: -2.00 1.41 4.67", "electrons": "one more than O²⁻, OH⁻, H⁻ and H₂ need", "spin's_spread": {"r²SCAN": 0.062, "LAK": 0.061, "HSE06": 0.05}, "atom_with_the_most_spin_in_its_sphere": {"r²SCAN": "Zn 36", "LAK": "Zn 36", "HSE06": "Zn 36"}, "nuclei,_which_are_any_H_and_the_atoms_with_the_most_spin_or_contact_density": [{"nucleus": "⁶⁷Zn of atom 36", "neighbours": "O at 1.95, 2.00 and 2.03 Å; nearest metal Zn at 2.76 Å", "from_the_defect_Å": 1.91, "in_the_perfect_film": "O at 1.94, 1.95, 1.98 and 2.03 Å; nearest metal Zn at 2.95 Å", "moved_from_there_Å": 0.2, "spin_in_s,_p_and_d": {"r²SCAN": "0.070 0.057 0.002", "LAK": "0.073 0.060 0.001", "HSE06": "0.075 0.059 0.002"}, "isotropic_coupling_MHz": {"r²SCAN": 316, "LAK": 318, "HSE06": 331}, "principal_values_MHz": {"r²SCAN": [305, 307, 336], "LAK": [306, 307, 340], "HSE06": [320, 321, 352]}}, {"nucleus": "⁶⁷Zn of atom 43", "neighbours": "O at 1.94, 1.95 and 2.02 Å; nearest metal Zn at 2.76 Å", "from_the_defect_Å": 1.75, "in_the_perfect_film": "O at 1.94, 1.95, 1.99 and 2.00 Å; nearest metal Zn at 2.78 Å", "moved_from_there_Å": 0.23, "spin_in_s,_p_and_d": {"r²SCAN": "0.048 0.049 0.010", "LAK": "0.049 0.052 0.008", "HSE06": "0.054 0.053 0.009"}, "isotropic_coupling_MHz": {"r²SCAN": 217, "LAK": 213, "HSE06": 234}, "principal_values_MHz": {"r²SCAN": [206, 207, 237], "LAK": [202, 203, 235], "HSE06": [222, 224, 255]}}, {"nucleus": "¹⁷O of atom 137", "neighbours_(and_how_many_O_each_metal_has)": "Zn at 1.94 Å (3 O), Zn at 2.01 Å (5 O), Zn at 2.01 Å (4 O), Zn at 2.06 Å (4 O)", "from_the_defect_Å": 2.79, "in_the_perfect_film": "Zn at 1.95 Å (4 O), Zn at 1.99 Å (4 O), Zn at 2.08 Å (4 O), Zn at 2.16 Å (5 O), Zn at 2.27 Å (4 O)", "moved_from_there_Å": 0.22, "spin_in_s,_p_and_d": {"r²SCAN": "0.004 0.046 0.000", "LAK": "0.004 0.047 0.000", "HSE06": "0.005 0.043 0.000"}, "isotropic_coupling_MHz": {"r²SCAN": -38.6, "LAK": -40.0, "HSE06": -41.8}, "principal_values_MHz": {"r²SCAN": [-29.5, -29.6, -56.7], "LAK": [-31.3, -31.4, -57.3], "HSE06": [-32.9, -33.3, -59.3]}}, {"nucleus": "¹⁷O of atom 110", "neighbours_(and_how_many_O_each_metal_has)": "Ga at 1.86 Å (4 O), Zn at 1.95 Å (3 O), Zn at 2.00 Å (4 O), Zn at 2.02 Å (4 O)", "from_the_defect_Å": 3.37, "in_the_perfect_film": "Ga at 1.88 Å (4 O), Zn at 1.94 Å (4 O), Zn at 2.00 Å (4 O), Zn at 2.01 Å (4 O)", "moved_from_there_Å": 0.07, "spin_in_s,_p_and_d": {"r²SCAN": "0.004 0.036 0.000", "LAK": "0.004 0.038 0.000", "HSE06": "0.004 0.033 0.000"}, "isotropic_coupling_MHz": {"r²SCAN": -33.3, "LAK": -34.6, "HSE06": -35.1}, "principal_values_MHz": {"r²SCAN": [-26.0, -26.0, -47.8], "LAK": [-27.3, -27.5, -49.0], "HSE06": [-28.1, -28.2, -49.0]}}, {"nucleus": "⁶⁷Zn of atom 19", "neighbours": "O at 1.95, 1.97, 1.98 and 2.10 Å; nearest metal Zn at 2.69 Å", "from_the_defect_Å": 5.27, "in_the_perfect_film": "O at 1.96, 1.96, 2.00 and 2.17 Å; nearest metal Zn at 2.77 Å", "moved_from_there_Å": 0.12, "spin_in_s,_p_and_d": {"r²SCAN": "0.002 0.002 0.001", "LAK": "0.002 0.002 0.001", "HSE06": "0.002 0.002 0.001"}, "isotropic_coupling_MHz": {"r²SCAN": 10.4, "LAK": 9.5, "HSE06": 9.6}, "principal_values_MHz": {"r²SCAN": [9.8, 10.1, 11.5], "LAK": [8.9, 9.1, 10.6], "HSE06": [9.0, 9.2, 10.5]}}, {"nucleus": "⁶⁷Zn of atom 31", "neighbours": "O at 1.87, 1.95, 1.96 and 2.01 Å; nearest metal Zn at 2.88 Å", "from_the_defect_Å": 2.41, "in_the_perfect_film": "O at 1.94, 2.02, 2.02, 2.16 and 2.16 Å; nearest metal Zn at 2.78 Å", "moved_from_there_Å": 0.27, "spin_in_s,_p_and_d": {"r²SCAN": "-0.002 -0.002 0.005", "LAK": "-0.002 -0.002 0.005", "HSE06": "-0.001 -0.001 0.004"}, "isotropic_coupling_MHz": {"r²SCAN": -7.6, "LAK": -8.5, "HSE06": -6.0}, "principal_values_MHz": {"r²SCAN": [-6.8, -7.4, -8.7], "LAK": [-7.6, -8.3, -9.5], "HSE06": [-5.1, -5.9, -6.9]}}], "ESR_pattern's_standard_deviation_mT": {"whole": {"r²SCAN": 0.4, "LAK": 0.4, "HSE06": 0.3}, "without_the_nucleus_that_adds_most": {"r²SCAN": 0.4, "LAK": 0.2, "HSE06": 0.3}}, "run_times": ["r²SCAN single point with spin, and hyperfine couplings, in VASP (149 atoms): 775 s on 16 vCPUs (Intel Xeon).", "LAK single point with spin, and hyperfine couplings, in VASP (149 atoms): 868 s on 16 vCPUs (Intel Xeon).", "HSE06 single point with spin, and hyperfine couplings, in VASP (149 atoms): 2,431 s on 32 vCPUs (Intel Xeon)."]}